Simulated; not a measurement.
{"film": "amorphous In–Ga–Zn oxide (In:Ga:Zn = 1:3:6)", "defect": "one added H", "series": "Added H atoms in amorphous In–Ga–Zn oxide (In:Ga:Zn = 1:3:6), from site to site", "method": "Plane-wave PAW DFT in our DFT code, at the one k-point (¼, ¼, ¼) and at the film's own fixed lattice. r²SCAN found the structures, with the middle of a smooth cutoff at 330 eV in the searches and then at 540 eV. HSE06, DD-PBE0 and HISS are single points at those structures, at 510 eV. DD-PBE0 has 1/ε∞ = 0.288 of exact exchange, by the film's calculated ε∞, and HISS is a double range-separated hybrid. An even number of electrons was relaxed without spin, and then tested for a lower magnetic state in r²SCAN, but in the hybrids only at saddles with a narrow gap. \"HSE06, relaxed\" is no single point, but has each structure converged again in HSE06. At each charge DFT relaxed starting structures about the site, and for a full shell that stayed there a learned potential proposed more. The lowest form at the site was taken, which needn't be the lowest in the cell. Where hops were searched, it then settled, step by step, into any lower minimum that it reaches with its electrons kept, either over less than 0.2 eV or, if that minimum is no hop away, by a way no higher than its lowest hop. Values are for the settled form unless they say otherwise. H was searched throughout one sphere, of radius 3.5 Å about an O, so its forms lie at different places. At +1 it's a hydroxyl. At −1 it was searched as H⁻ on metal, and separately as a hydroxyl beside two electrons that metals trap within 4.2 Å of the H, and a level takes the lower of those in each method unless it says otherwise. That second search mostly began by drawing two metals together as the O between them made way. It had no learned potential, hops or settling, so how fast its form arises is unknown, and charge 0 wasn't started from it. A hop moves an O or H by over 1.5 Å to another site, or changes what an H is bonded to. It keeps any trapped electrons at every minimum and saddle on its way, and in r²SCAN has a barrier back of at least 0.15 eV. Its barrier is r²SCAN's highest saddle over the start, with no zero-point energy or correction for images. Where it has several, those within 0.1 eV of that one were tested too, and some lower ones, as where its prefactor is large. Its rate adds the waiting time over any of them that lengthens the wait by a quarter or more in some method. An untested one may still be the slowest. A rate is along that one way, and counts no time in any minimum but the start. A hop's end may fall further. A single hop may be undone, so these aren't the activation energies of diffusion. Climbing-image nudged elastic bands (NEBs) ran towards the likeliest neighbouring minima. A saddle was sought at each hump, and any that converged was relaxed down both sides, until saddles, or NEBs with no hump, joined the two ends, or a few rounds had run. The lowest hops found are given, with each sort of end in turn. Rates are from harmonic transition-state theory with quantum modes and no thermal expansion, times Skodje and Truhlar's tunnelling factor for a parabolic barrier. A prefactor is one saddle's rate divided by exp(−barrier/kT), so it includes the zero-point energy, which the barrier leaves out. Every method's rate has r²SCAN's prefactor, in which any other mode within 15 cm⁻¹ of zero counts as 15. The modes are the whole cell's, at the lower cutoff. Structures and charges are r²SCAN's. In, Ga and Zn count as bonded to O within 2.65, 2.35 and 2.5 Å, and to H within 2.45, 2.2 and 2.25. A bond to O is broken or made if it passes that by 0.15 Å on both sides. Coordinates are in Å from the O, the vacant site, the H or the middle of two H.", "film's_making": "The film is modelled by 8 cubic, periodic and stoichiometric cells of 154 atoms, with no surface and no hydrogen of their own. A learned potential cooled each from a melt, at 10 K/ps from 1,900 to 700 K, at no pressure. r²SCAN relaxed the cells to zero pressure, though a cube keeps a shear stress of about 1 GPa, and aged them: it put a vacancy (neutral, and +2) or a proton at each O, or a hydride beside each metal atom, relaxed, undid that and relaxed again, and kept any form that was over 0.04 eV lower with no O–O or metal–metal bond. A wider search can still find lower ones. A sputtered or ALD film isn't made so, and its structure may differ.", "known_errors": "At 34 sites r²SCAN's search was repeated with twice the effort and another seed. Of their 50 lowest barriers, 37 stayed within 0.05 eV. The rest moved by a median of 24%, and three several-fold, mostly as the defect began in another form. At the full cutoff and with opposite finite differences, 12 hops' r²SCAN prefactors moved by 0.08 of a decade (root mean square; 20%), but the harmonic approximation itself wasn't tested. Converged again in cells eight times as large, in r²SCAN at the lower cutoff, 61 barriers moved by 0.10 eV (root mean square; 12% of their mean), and most where the defect rearranges the film widely. Nine more had saddles whose filled level lay over r²SCAN's conduction edge or within 0.3 eV of it, and at least four of those ionised. Even with their electrons kept at the defect, the nine fell by 25% on average (17% in HSE06 at those structures), and two by over 75%. At the same structures, 31 r²SCAN barriers differed in VASP by 0.05 eV (root mean square; 6%). Against the RPA at the same structures, 36 barriers of defects with H were on average 12% lower in r²SCAN, and 7 to 8% in HSE06 and DD-PBE0, while HISS's scattered by 12%. For 24 of bare vacancies, the root mean square difference was 5% in HSE06 and DD-PBE0, 10% in r²SCAN and 14% in HISS. ", "lab_check": "We found no measurement of single hops in a film, or of H⁻'s, so only H⁺'s long-range diffusion was tested. For H⁺ in crystalline In₂O₃, HSE06's diffusivity at 450 °C was 6 times the measured one, within our bar of 30 times, but its activation energy was 44% (0.21 eV) too high, which misses our bar of 25%. In amorphous InGaZnO₄, HSE06's diffusivity (a geometric mean of eight cells) was off from four measured ones by a factor of 12 (from the logarithms' root mean square), within the bar of 30, being about 12 times too low at 100 °C and 19 times too high at 400. Its activation energy was 54% (0.44 eV) over the slope through those four, which misses the bar of 25%, and the other methods' were 46 to 68% over. The search was widened after the first comparison, in which HSE06 had a factor of 14 and 61%. The four are from one study, by way of a later paper's figure, of films rich in H whose ratio we took to be 1:1:1, and don't lie on one line: deuterium's slope up to 200 °C is 0.89 eV, and H's from 300 °C is 1.29. In crystalline ZnO, where we set no bar as measured slopes disagree, HSE06's diffusivity at 300 °C was about 85 times two measured ones, which traps may lower. Models of films' anneals and transistors' drift that were built on like calculations have missed their tests against measurements.", "cell": {"atoms": "In7 Ga21 Zn42 O84", "side_Å": 12.53, "film's_density_g/cm³": 5.44}, "site": "cell 1, site 88, an O that was chosen at random, apart from its cell's others", "charges": [{"charge": "+1", "start": {"hydrogen_is": "a hydroxyl", "hydrogen": [{"nearest_O_Å": 0.994, "next_O_Å": 1.78, "between_those_O_Å": 2.74, "nearest_O's_metals": "Zn at 1.94 Å (3 O), Zn at 2.01 Å (4 O), Zn at 2.15 Å (4 O)", "Bader_charge_e": 0.62}]}, "search": "27 relaxations at neighbouring places, 47 NEBs and 56 saddles", "hops": [{"hop": "the proton moves to another O", "saddles_on_the_way": 2, "at_the_highest": "H turns on its O", "H_moves_Å": [3.07], "film's_change": {"furthest_move": "Zn by 0.91 Å", "move_over_0.5_Å": "3 Zn", "bonds_broken": "2 Zn–O", "bonds_made": "3 Zn–O"}, "saddle": {"its_unstable_mode_moves_most": "H", "hydrogen": [{"nearest_O_Å": 0.967, "next_O_Å": 2.47, "between_those_O_Å": 3.12, "nearest_O's_metals": "Ga at 1.89 Å (4 O), Zn at 1.95 Å (4 O)", "Bader_charge_e": 0.56}], "atoms_within_3.5_Å_of_the_moving_H_xyz": "H 0.00 0.00 0.00; O -0.86 0.08 -0.43; Zn 1.47 1.45 0.86; Zn -1.43 -1.78 -0.26; Ga -1.36 1.88 -0.70; O 0.40 0.44 2.40; O 1.77 -1.64 0.73; O 0.14 2.68 0.14; O -0.70 -2.48 1.44; O 3.20 0.91 0.15; In 0.93 -1.73 2.70; Zn 1.06 -3.25 -0.03; Zn -1.36 0.60 3.12", "imaginary_wavenumber_cm⁻¹": 345}, "end": {"hydrogen_is": "a hydroxyl", "hydrogen": [{"nearest_O_Å": 0.98, "next_O_Å": 1.89, "between_those_O_Å": 2.85, "nearest_O's_metals": "Ga at 1.89 Å (4 O), Zn at 1.96 Å (5 O)", "Bader_charge_e": 0.59}]}, "end_over_the_start_eV": {"r²SCAN": 0.52, "HSE06": 0.56, "DD-PBE0": 0.55, "HISS": 0.55, "HSE06, relaxed": 0.56}, "barrier_eV": {"r²SCAN": 0.69, "HSE06": 0.74, "DD-PBE0": 0.73, "HISS": 0.71, "HSE06, relaxed": 0.74}, "barrier's_range_across_methods": {"eV": 0.05, "percent_of_their_mean": 7}, "repeats": [{"method": "r²SCAN in VASP 6.6.1, with its usual PAW potentials (In_d, Ga_d, Zn, O and H), at 600 eV and at the same k-point and structures. Where a filled level lies within 0.5 eV of the conduction edge, the lower of a singlet and a triplet is taken. A charged cell's PBEsol start warns of BRMIX, as it begins from neutral atoms.", "barrier_eV": 0.74}], "zero-point_change_eV": -0.02, "rates": {"100 °C": {"prefactor_THz": 38.0, "log10_of_the_rate_per_second": {"r²SCAN": 4.3, "HSE06": 3.6, "DD-PBE0": 3.7, "HISS": 3.9, "HSE06, relaxed": 3.6}, "range_in_decades": 0.6, "H's_rate_over_D's": 1.4}, "250 °C": {"prefactor_THz": 41.0, "log10_of_the_rate_per_second": {"r²SCAN": 7.0, "HSE06": 6.5, "DD-PBE0": 6.6, "HISS": 6.7, "HSE06, relaxed": 6.5}, "range_in_decades": 0.5, "H's_rate_over_D's": 1.3}, "400 °C": {"prefactor_THz": 44.0, "log10_of_the_rate_per_second": {"r²SCAN": 8.5, "HSE06": 8.1, "DD-PBE0": 8.2, "HISS": 8.3, "HSE06, relaxed": 8.1}, "range_in_decades": 0.4, "H's_rate_over_D's": 1.3}}}, {"hop": "the proton moves to another O", "saddles_on_the_way": 2, "H_moves_Å": [2.61], "film's_change": {"furthest_move": "Zn by 0.29 Å"}, "saddle": {"its_unstable_mode_moves_most": "H", "hydrogen": [{"nearest_O_Å": 1.251, "next_O_Å": 1.31, "between_those_O_Å": 2.55, "nearest_O's_metals": "Ga at 1.94 Å (4 O), Zn at 2.05 Å (4 O), Zn at 2.09 Å (5 O)", "Bader_charge_e": 0.62}], "atoms_within_3.5_Å_of_the_moving_H_xyz": "H 0.00 0.00 0.00; O 0.89 0.16 -0.86; O -0.84 -0.09 1.00; Ga -1.94 1.47 1.05; Zn 0.46 0.73 2.59; Ga 0.97 -1.13 -2.31; Zn 2.73 0.38 0.10; Zn 1.05 1.98 -1.80; Zn -1.89 -1.85 1.45; O -2.50 -1.65 -0.76; O 2.39 0.46 2.09; O -0.63 2.38 2.08; Zn -1.08 -2.89 -1.13; O 0.85 -2.78 -1.54; O -0.71 1.87 -2.75; O -2.15 2.66 -0.29", "imaginary_wavenumber_cm⁻¹": 1283}, "end": {"hydrogen_is": "a hydroxyl", "hydrogen": [{"nearest_O_Å": 0.974, "next_O_Å": 2.55, "between_those_O_Å": 3.5, "nearest_O's_metals": "Ga at 1.98 Å (4 O), Zn at 2.07 Å (4 O), Zn at 2.13 Å (5 O)", "Bader_charge_e": 0.6}]}, "end_over_the_start_eV": {"r²SCAN": 0.36, "HSE06": 0.42, "DD-PBE0": 0.43, "HISS": 0.43, "HSE06, relaxed": 0.42}, "barrier_eV": {"r²SCAN": 0.92, "HSE06": 1.03, "DD-PBE0": 1.08, "HISS": 1.23, "HSE06, relaxed": 1.03}, "barrier's_range_across_methods": {"eV": 0.3, "percent_of_their_mean": 29}, "zero-point_change_eV": -0.18, "rates": {"100 °C": {"prefactor_THz": 23000.0, "log10_of_the_rate_per_second": {"r²SCAN": 3.9, "HSE06": 2.5, "DD-PBE0": 1.7, "HISS": -0.2, "HSE06, relaxed": 2.5}, "range_in_decades": 4.1, "H's_rate_over_D's": 7.8}, "250 °C": {"prefactor_THz": 3200.0, "log10_of_the_rate_per_second": {"r²SCAN": 6.6, "HSE06": 5.6, "DD-PBE0": 5.1, "HISS": 3.7, "HSE06, relaxed": 5.6}, "range_in_decades": 2.9, "H's_rate_over_D's": 3.6}, "400 °C": {"prefactor_THz": 1400.0, "log10_of_the_rate_per_second": {"r²SCAN": 8.2, "HSE06": 7.4, "DD-PBE0": 7.0, "HISS": 6.0, "HSE06, relaxed": 7.5}, "range_in_decades": 2.3, "H's_rate_over_D's": 2.6}}, "notes": ["Its prefactor is unusually large, as the modes are much softer at the saddle. The harmonic rate may be too high, or another of its saddles may limit it."]}, {"hop": "the proton moves to another O", "saddles_on_the_way": 2, "at_the_highest": "a rearrangement on the way", "H_moves_Å": [1.05], "film's_change": {"furthest_move": "O by 1.61 Å", "move_over_0.5_Å": "3 O and 1 Zn", "bonds_broken": "3 Zn–O", "bonds_made": "1 Zn–O"}, "saddle": {"its_unstable_mode_moves_most": "O", "hydrogen": [{"nearest_O_Å": 0.985, "next_O_Å": 2.1, "between_those_O_Å": 2.95, "nearest_O's_metals": "Zn at 1.92 Å (3 O), Zn at 2.03 Å (4 O), Zn at 2.17 Å (4 O)", "Bader_charge_e": 0.63}], "moving_O's_metals": "Ga at 1.75 Å (4 O), Ga at 1.79 Å (4 O)", "atoms_within_3.5_Å_of_the_moving_O_xyz": "O 0.00 0.00 0.00; Ga -0.11 -0.06 1.75; Ga -0.29 0.81 -1.57; H -0.16 -2.10 0.01; O -1.75 -0.20 -2.04; O 0.48 -1.75 2.19; O 1.29 0.48 -2.49; O 1.39 0.83 2.44; O -0.47 -2.87 -0.53; O -0.03 2.66 -1.43; O -1.80 0.32 2.43; Zn -1.26 -1.94 -2.02; Zn 3.07 0.53 -1.51; Zn -0.50 3.41 0.29", "imaginary_wavenumber_cm⁻¹": 96}, "end": {"hydrogen_is": "a hydroxyl", "hydrogen": [{"nearest_O_Å": 1.008, "next_O_Å": 1.67, "between_those_O_Å": 2.67, "nearest_O's_metals": "Ga at 1.83 Å (4 O), Ga at 1.93 Å (4 O)", "Bader_charge_e": 0.64}]}, "end_over_the_start_eV": {"r²SCAN": 0.66, "HSE06": 0.66, "DD-PBE0": 0.64, "HISS": 0.52}, "barrier_eV": {"r²SCAN": 0.97, "HSE06": 0.96, "DD-PBE0": 0.94, "HISS": 0.84, "HSE06, relaxed": 0.96}, "barrier's_range_across_methods": {"eV": 0.13, "percent_of_their_mean": 14}, "zero-point_change_eV": 0.03, "rates": {"100 °C": {"prefactor_THz": 21.0, "log10_of_the_rate_per_second": {"r²SCAN": 0.2, "HSE06": 0.3, "DD-PBE0": 0.6, "HISS": 2.0, "HSE06, relaxed": 0.3}, "range_in_decades": 1.8, "H's_rate_over_D's": 1.0}, "250 °C": {"prefactor_THz": 28.0, "log10_of_the_rate_per_second": {"r²SCAN": 4.1, "HSE06": 4.2, "DD-PBE0": 4.4, "HISS": 5.4, "HSE06, relaxed": 4.2}, "range_in_decades": 1.3, "H's_rate_over_D's": 1.0}, "400 °C": {"prefactor_THz": 32.0, "log10_of_the_rate_per_second": {"r²SCAN": 6.2, "HSE06": 6.3, "DD-PBE0": 6.5, "HISS": 7.2, "HSE06, relaxed": 6.3}, "range_in_decades": 1.0, "H's_rate_over_D's": 1.0}}, "notes": ["At the end, relaxing in HSE06 led to another structure, with a move of 0.6 Å, so that has no value."]}], "notes": ["It also shifts to and from a neighbouring place, over less than 0.2 eV and with too low a barrier back to count as a hop."]}, {"charge": "−1", "start": {"hydrogen_is": "H on metal", "hydrogen": [{"nearest_O_Å": 2.536, "its_metals": "Zn at 1.69 Å (3 O), Zn at 1.70 Å (3 O)", "Bader_charge_e": -0.45}]}, "search": "63 relaxations at neighbouring places, 37 NEBs and 40 saddles", "ionising": "It can give electrons to the conduction band, as it becomes a hydroxyl. In r²SCAN the lowest such way found has its top 1.69 eV over the start. That is only an upper bound, and has no rate, since the band lies well over its true edge at this k-point.", "hops": [{"hop": "H moves among the metals", "saddles_on_the_way": 2, "at_the_highest": "a rearrangement on the way", "H_moves_Å": [2.65], "film's_change": {"furthest_move": "Zn by 1.39 Å", "move_over_0.5_Å": "2 Zn and 1 O", "bonds_broken": "3 Zn–O", "bonds_made": "1 Zn–O"}, "saddle": {"its_unstable_mode_moves_most": "Zn", "hydrogen": [{"nearest_O_Å": 2.513, "its_metals": "Zn at 1.66 Å (3 O), Zn at 2.17 Å (2 O)", "Bader_charge_e": -0.48}], "atoms_within_3.5_Å_of_the_moving_H_xyz": "H 0.00 0.00 0.00; Zn -1.46 -0.04 0.80; Zn 0.54 -0.37 -2.07; Ga 1.55 1.46 0.68; Zn 1.34 -1.78 1.15; O 2.30 -0.20 0.98; O 0.07 1.96 1.69; O 1.12 -1.90 -1.35; O -2.23 -1.56 -0.17; Zn -0.74 -2.55 -0.97; O -2.32 1.60 0.02; O 1.38 2.53 -0.80; O 0.03 1.14 -2.86; O -0.09 -3.01 0.87; Ga -1.33 2.87 0.86; O -2.04 -0.77 2.60", "imaginary_wavenumber_cm⁻¹": 82}, "end": {"hydrogen_is": "H on metal", "hydrogen": [{"nearest_O_Å": 2.499, "its_metals": "Zn at 1.64 Å (2 O), Zn at 1.75 Å (3 O)", "Bader_charge_e": -0.45}]}, "end_over_the_start_eV": {"r²SCAN": 0.33, "HSE06": 0.31, "DD-PBE0": 0.29, "HISS": 0.2, "HSE06, relaxed": 0.31}, "barrier_eV": {"r²SCAN": 0.5, "HSE06": 0.52, "DD-PBE0": 0.51, "HISS": 0.47, "HSE06, relaxed": 0.52}, "barrier's_range_across_methods": {"eV": 0.06, "percent_of_their_mean": 11}, "repeats": [{"method": "r²SCAN in VASP 6.6.1, with its usual PAW potentials (In_d, Ga_d, Zn, O and H), at 600 eV and at the same k-point and structures. Where a filled level lies within 0.5 eV of the conduction edge, the lower of a singlet and a triplet is taken. A charged cell's PBEsol start warns of BRMIX, as it begins from neutral atoms.", "barrier_eV": 0.56}], "zero-point_change_eV": 0.0, "rates": {"100 °C": {"prefactor_THz": 11.0, "log10_of_the_rate_per_second": {"r²SCAN": 6.3, "HSE06": 6.0, "DD-PBE0": 6.2, "HISS": 6.7, "HSE06, relaxed": 6.0}, "range_in_decades": 0.7, "H's_rate_over_D's": 1.2}, "250 °C": {"prefactor_THz": 11.0, "log10_of_the_rate_per_second": {"r²SCAN": 8.2, "HSE06": 8.0, "DD-PBE0": 8.1, "HISS": 8.5, "HSE06, relaxed": 8.0}, "range_in_decades": 0.5, "H's_rate_over_D's": 1.1}, "400 °C": {"prefactor_THz": 11.0, "log10_of_the_rate_per_second": {"r²SCAN": 9.3, "HSE06": 9.2, "DD-PBE0": 9.2, "HISS": 9.5, "HSE06, relaxed": 9.1}, "range_in_decades": 0.4, "H's_rate_over_D's": 1.1}}}, {"hop": "H moves among the metals", "saddles_on_the_way": 3, "H_moves_Å": [3.69], "film's_change": {"furthest_move": "O by 1.17 Å", "move_over_0.5_Å": "3 O", "bonds_made": "2 Ga–O and 1 Zn–O"}, "saddle": {"its_unstable_mode_moves_most": "H", "hydrogen": [{"nearest_O_Å": 2.477, "its_metals": "Ga at 1.64 Å (4 O)", "Bader_charge_e": -0.45}], "atoms_within_3.5_Å_of_the_moving_H_xyz": "H 0.00 0.00 0.00; Ga 0.82 1.06 0.94; Zn -2.05 -0.06 1.24; O 0.65 -1.99 -1.32; O 1.38 -0.37 2.12; O -0.75 1.57 1.89; Zn 0.08 -0.73 -2.51; O 0.92 2.46 -0.34; O -0.48 1.01 -2.59; Zn -1.13 -2.49 -0.72; Zn 0.82 -2.12 1.81; O -2.63 -1.58 0.16; Ga 0.86 2.15 -2.15; O -2.88 1.44 0.21; O -0.55 -3.18 1.07", "imaginary_wavenumber_cm⁻¹": 128}, "end": {"hydrogen_is": "H on metal", "hydrogen": [{"nearest_O_Å": 2.428, "its_metals": "Ga at 1.58 Å (4 O)", "Bader_charge_e": -0.42}]}, "end_over_the_start_eV": {"r²SCAN": 0.44, "HSE06": 0.49, "DD-PBE0": 0.48, "HISS": 0.51, "HSE06, relaxed": 0.49}, "barrier_eV": {"r²SCAN": 0.66, "HSE06": 0.71, "DD-PBE0": 0.7, "HISS": 0.74, "HSE06, relaxed": 0.71}, "barrier's_range_across_methods": {"eV": 0.07, "percent_of_their_mean": 11}, "zero-point_change_eV": -0.03, "other_saddles_that_slow_it": [{"over_r²SCAN's_highest_eV": {"r²SCAN": -0.1, "HSE06": -0.12, "DD-PBE0": -0.13, "HISS": -0.2}, "imaginary_wavenumber_cm⁻¹": 70, "zero-point_change_eV": 0.0, "prefactor_THz": {"100 °C": 6.7, "250 °C": 7.0, "400 °C": 7.1}}], "rates": {"100 °C": {"prefactor_THz": 15.0, "log10_of_the_rate_per_second": {"r²SCAN": 4.2, "HSE06": 3.6, "DD-PBE0": 3.7, "HISS": 3.2, "HSE06, relaxed": 3.5}, "range_in_decades": 1.0, "H's_rate_over_D's": 1.2}, "250 °C": {"prefactor_THz": 14.0, "log10_of_the_rate_per_second": {"r²SCAN": 6.7, "HSE06": 6.3, "DD-PBE0": 6.3, "HISS": 6.0, "HSE06, relaxed": 6.2}, "range_in_decades": 0.6, "H's_rate_over_D's": 1.1}, "400 °C": {"prefactor_THz": 13.0, "log10_of_the_rate_per_second": {"r²SCAN": 8.0, "HSE06": 7.7, "DD-PBE0": 7.8, "HISS": 7.6, "HSE06, relaxed": 7.7}, "range_in_decades": 0.5, "H's_rate_over_D's": 1.1}}, "notes": ["Its rates, and H's over D's (in r²SCAN), count the other saddle given too, while the barrier and the prefactor beside them are those of r²SCAN's highest alone. A height over it is from single points at both saddles, as the search left them, with spin tested only at a narrow gap. Relaxed HSE06 takes HSE06's."]}]}], "note_on_the_runs": "A run of rough relaxations has up to four, with the time of all and the steps of the longest.", "run_times": ["rough r²SCAN relaxations of a search, in our DFT code, 26 runs (155 atoms): 66 to 494 s each on 8 vCPUs (AMD EPYC, Intel Xeon).", "rough r²SCAN bands, with their saddles and descents, in our DFT code, 84 runs (155 atoms): 88 to 2,431 s each on 8 vCPUs (AMD EPYC, Intel Xeon).", "r²SCAN saddle search and single point, in our DFT code, 6 runs (155 atoms): 128 to 823 s each on 8 vCPUs (AMD EPYC, Intel Xeon).", "single points in HSE06, DD-PBE0, HISS, with the search for lower states, in our DFT code, 9 runs (155 atoms): 36 to 67 s each on one H100.", "HSE06 saddle search and single point, in our DFT code, 3 runs (155 atoms): 24 to 31 s each on one H100.", "r²SCAN relaxation and single point, in our DFT code, 5 runs (155 atoms): 133 to 631 s each on 8 vCPUs (AMD EPYC, Intel Xeon).", "HSE06 relaxation and single point, in our DFT code, 5 runs (155 atoms): 20 to 27 s each on one H100.", "the whole cell's rough r²SCAN force constants, by finite differences, in our DFT code, 9 runs (155 atoms): 152 to 219 s each on one H100.", "HSE06 saddle search and single point, in our DFT code, 2 runs (155 atoms): 1,165 to 1,790 s each on 16 vCPUs (Intel Xeon).", "single points in HSE06, DD-PBE0, HISS, with the search for lower states, in our DFT code (155 atoms): 3,152 s on 16 vCPUs (Intel Xeon).", "single points in r²SCAN, HSE06, DD-PBE0, HISS, with the search for lower states, in our DFT code, 4 runs (155 atoms): 39 to 55 s each on one H100."]}